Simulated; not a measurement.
{"formula": "Cs2AgMgF6", "space_group": "P4/mmm", "property": "magnetic ground state among collinear orders", "method": {"name": "r²SCAN", "program": "dft", "known_error": "On insulators without a U in our tests, it told rightly whether a magnet has a net moment or is an antiferromagnet in 124 of 135, missed measured ordered moments by 0.4 μB on average, and gave an order to 9 of 22 that really have none. Its competing phases and elements may have used any of our builds. Put on one zero, their energies agreed within 0.13 meV per atom in nine of ten, but about one magnetic run in fifty ended in another state."}, "notes": ["The moments are spins alone, and a site's is that within a sphere whose radius is about 0.4 of its atom's shortest bond."], "caution": "Some of these results are doubtful; see the notes after them.", "values": {"magnetic_order": "antiferromagnetic", "kind_of_order_is_decided_in_this_method": true, "net_moment_μB_per_formula_unit": 0.0, "site_moments_μB": {"Ag": [0.3, -0.3]}, "list_of_orders": [{"order": "the ground state's order (spins opposed in all of the Ag–Ag pairs at 4.24 Å and none at 8.95 Å)", "energy_meV_per_magnetic_atom": -19.1}, {"order": "spins opposed in all of the Ag–Ag pairs at 4.24 Å and all at 8.95 Å", "energy_meV_per_magnetic_atom": -16.3}, {"order": "no moments", "energy_meV_per_magnetic_atom": 0}]}, "structure": {"cell": {"a": 4.227, "c": 9.037}, "sites": [["Cs", "2g", 0, 0, 0.2607], ["Ag", "1c", 0.5, 0.5, 0], ["Mg", "1d", 0.5, 0.5, 0.5], ["F", "2e", 0, 0.5, 0.5], ["F", "2f", 0, 0.5, 0], ["F", "2h", 0.5, 0.5, 0.2795]], "relaxed_in": "r²SCAN", "starting_structure": "a calculated one, made by putting other elements into a structure from the Materials Project or the Crystallography Open Database and relaxing it with the learned potential PET-OMat"}, "ground_state": {"method": "r²SCAN", "program": "dft", "energy_above_hull_meV_per_atom": 33}, "notes_on_the_results": {"notes": ["By their coarse meshes of k-points, the list's energies can be several meV off.", "Spins are opposed in all of the Ag–Ag pairs at 4.23 Å and in none at 5.98 Å. The spins form alternating (110) layers, 3.0 Å apart. The pairs that F bridges at over 140° are Ag–F–Ag at 4.23 Å (180°), all opposed.", "This is the lowest state found from seven collinear starts. The list's distances and energies, per Ag, are from rougher runs with fewer k-points, on the structure relaxed from parallel spins. With the two compared states relaxed and with the full k-points, this state lies 18.9 meV per Ag below the state without moments.", "Without a U, the gap in r²SCAN of a compound with moments on an open d shell can be several times too narrow."]}}